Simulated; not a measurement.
{"formula": "Rb3Ca(AsO4)2", "space_group": "C2/m", "property": "orbital make-up of the electronic states", "method": {"name": "r²SCAN, with Löwdin's projections of the states", "program": "our DFT code", "known_error": "In our tests on 61 crystals, our DFT code and VASP agreed within 0.05 eV on a centre and 1 point on a share nine times in ten, but another choice of orbitals often changes a share by 10 to 60% of itself, and typically moves a centre by 0.1 eV, or by 0.3 for an early metal's d and 0.7 for a metal's p."}, "notes": ["Our DFT code projects the states on free atoms' orbitals, made orthogonal by Löwdin's method, and our own script averages over energy, so counts and shares are approximate.", "A shell's centre is the mean energy of the middle 80% of its filled states, over all its element's atoms, and its marks are the means around their 10% and 90% points. Its count includes its share of the bonds, so a formally empty shell has one too.", "What a shell has below the lowest energy that is counted, as in the 2s bands of N, O and F, is left out, so its count can be short.", "Energies are from the valence-band top, and states are counted down to −12 eV, or −17 for Rb 4p and As 4s. A shell may have gaps between its marks, so its centre is a mean and needn't be a level. Weight in a distant band can pull a mark far out, and the centre too.", "The shares of the highest filled and the lowest empty state are means over any states that are degenerate with them. Those within 0.3 eV can differ, since a flatter band nearby can outweigh that state.", "The rest of the states lies in shells that aren't named, such as most elements' outer s, or in no orbital, as between the atoms. Most metals' empty p shells aren't projected on, so their neighbours' counts and shares take in part of that weight.", "The empty d shell of Ca is projected on for the shares, and not for the counts.", "The d shell of Ca is wide enough to take in part of the neighbours' states, so its weight in the filled states can be too high.", "These states are calculated without spin–orbit coupling, which would split Rb 4p.", "The remaining notes are on the crystal's structure and ground state.", "Where the moments lie on non-metals, the gap in r²SCAN can be far narrower than a hybrid functional's.", "r²SCAN can choose the wrong magnetic order, or give one to a crystal that really has none."], "caution": "The crystal's structure or ground state is in some doubt; see the notes after the results.", "values": {"filled_shells": {"Rb 4p": {"electrons_per_atom": 6.0, "centre_eV": -8.43, "lower_mark_eV": -8.7, "upper_mark_eV": -8.1}, "As 4s": {"electrons_per_atom": 0.5, "centre_eV": -7.38, "lower_mark_eV": -8.0, "upper_mark_eV": -7.2}, "As 4p": {"electrons_per_atom": 1.2, "centre_eV": -3.9, "lower_mark_eV": -4.6, "upper_mark_eV": -2.8}, "O 2p": {"electrons_per_atom": 5.0, "centre_eV": -1.65, "lower_mark_eV": -4.7, "upper_mark_eV": -0.3}}, "shares_within_0.3_eV_of_the_valence_band_top_percent": {"O 2p": 98, "the rest": 2}, "shares_within_0.3_eV_of_the_conduction_band_bottom_percent": {"O 2p": 94, "As 4p": 1, "Ca 3d": 1, "the rest": 4}, "shares_of_the_highest_filled_state_percent": {"O 2p": 99, "the rest": 1}, "shares_of_the_lowest_empty_state_percent": {"O 2p": 92, "As 4p": 2, "Ca 3d": 1, "the rest": 5}, "other_spins_edge_below_the_valence_band_top_eV": 0.02, "other_spins_edge_above_the_conduction_band_bottom_eV": 3.53, "top_and_bottom_have_opposite_spins": false}, "structure": {"cell": {"a": 10.397, "b": 5.985, "c": 7.746, "beta": 97.89}, "sites": [["Rb", "2a", 0, 0, 0], ["Rb", "4i", 0.3245, 0, 0.31], ["Ca", "2c", 0, 0, 0.5], ["As", "4i", 0.353, 0, 0.7517], ["O", "4i", 0.1895, 0, 0.7091], ["O", "4i", 0.388, 0, 0.9756], ["O", "8j", 0.0851, 0.269, 0.3302]], "relaxed_in": "r²SCAN", "starting_structure": "a calculated one, made by putting other elements into a structure from the Materials Project or the Crystallography Open Database and relaxing it with the learned potential PET-OMat"}, "ground_state": {"method": "r²SCAN", "program": "our DFT code", "energy_above_hull_meV_per_atom": 38, "magnetic_order": "ferromagnetic", "kind_of_order_is_decided_in_this_method": false}, "notes_on_the_results": {"notes": ["The highest energy at which Rb 4p holds most of the states is −8.20 eV, and the next band begins 0.45 eV above that.", "The remaining notes are on the crystal's structure and ground state.", "The magnetic order is undecided, since the lowest states are too close to rank with confidence.", "The gap depends on the order: in r²SCAN and on the same k-points, another state, with opposed spins and no net moment, has a gap that is 0.06 eV wider."]}, "run_times": {"this_property": ["Our DFT code, r²SCAN single point with density of states, 2 runs (14 atoms, 100 k-points, 968-point k-mesh for the density of states, spin-polarised): 91 to 92 s each on 16 vCPUs (Intel Xeon).", "Of these, the runs added for the analysis of the shells (methods run: r²SCAN) used 24 vCPU-minutes.", "Of these, the runs added for the analysis of the band edges (methods run: r²SCAN) used 25 vCPU-minutes.", "A calculation may also rest on runs that weren't added for it."]}}